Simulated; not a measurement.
{"formula": "In2GaCl3", "space_group": "P-1", "property": "relaxed structure and formation energy", "method": {"name": "r²SCAN+rVV10", "program": "dft"}, "notes": ["A learned potential took the relaxation's first steps, and DFT finished it. No distortion of lower symmetry was looked for, except any that an order of spins or orbitals brings, so the crystal may be unstable against one.", "The hull is built from a list of measured and predicted phases of these elements, in the same method. Most of those were relaxed by a learned potential and then loosely by DFT, which in a few left the potential's cell as it was.", "A label such as In1 counts that element's sites, in the structure's order.", "The formation energy is relative to fcc In, α-Ga and Cl₂ molecules.", "Our list of phases has no other structure of this formula, so none was compared.", "The gap of a halide in r²SCAN+rVV10 is typically 25 to 35% too narrow, by our tests."], "structure": {"cell": {"a": 6.06, "b": 7.613, "c": 7.67, "alpha": 100.92, "beta": 103.9, "gamma": 103.43}, "sites": [["In", "2i", 0.0898, 0.3146, 0.0288], ["In", "2i", 0.2598, 0.3371, 0.6455], ["Ga", "2i", 0.4214, 0.9506, 0.6869], ["Cl", "2i", 0.1229, 0.0711, 0.2607], ["Cl", "2i", 0.2565, 0.6029, 0.4185], ["Cl", "2i", 0.3901, 0.7523, 0.9186]], "relaxed_in": "r²SCAN+rVV10", "before_relaxation": {"source": "a calculated one from the Alexandria database", "space_group": "P-1", "cell": {"a": 6.232, "b": 7.79, "c": 7.895, "alpha": 102.08, "beta": 101.75, "gamma": 102.26}, "sites": [["In", "2i", 0.0945, 0.3105, 0.0352], ["In", "2i", 0.2458, 0.3452, 0.6322], ["Ga", "2i", 0.4336, 0.9561, 0.7067], ["Cl", "2i", 0.1123, 0.0675, 0.2635], ["Cl", "2i", 0.2582, 0.6058, 0.4158], ["Cl", "2i", 0.4036, 0.747, 0.9285]]}}, "values": {"formation_energy_eV_per_atom": -0.929, "energy_above_hull_meV_per_atom": 76, "cohesive_energy_eV_per_atom": 2.97, "band_gap_eV": 1.29, "gap_is_direct": false, "least_direct_gap_eV": 1.41, "density_g_per_cm3": 4.18, "volume_Å3_per_atom": 26.89, "magnetic_order": "none", "dimensions_of_bonding": 3, "is_polar": false, "nearest_neighbours_Å": {"Ga–Cl": 2.55, "In–Cl": 2.81}, "neighbours": {"In1": "5 Cl at 2.81 to 3.25 Å and 2 In at 3.32 and 3.36 Å [2 more Cl at 3.76 to 3.81 Å]", "In2": "5 Cl at 2.91 to 3.25 Å, 1 Ga at 3.36 Å and 1 In at 3.36 Å [2 more Cl at 3.72 to 3.78 Å]", "Ga": "3 Cl (1 at 2.55, 1 at 2.74 and 1 at 2.82 Å) and 1 In at 3.36 Å [GaCl₃, with angles of 84, 87 and 89°; 1 more Cl at 3.18 Å]", "Cl1": "1 Ga at 2.74 Å and 3 In (1 at 2.81, 1 at 3.05 and 1 at 3.10 Å)", "Cl2": "1 Ga at 2.82 Å and 4 In at 2.91 to 3.20 Å", "Cl3": "1 Ga at 2.55 Å and 3 In (1 at 2.97 and 2 at 3.25 Å)"}, "shortest_distances_of_other_pairs_Å": {"Ga–Ga": 3.39}, "lowest_mixture_of_other_formulas": [{"formula": "In7Cl9", "space_group": "Pa-3", "share_of_atoms": 0.702, "formation_energy_eV_per_atom": -1.137, "structure_is_from": "the Materials Project"}, {"formula": "InGaCl4", "space_group": "P2/c", "share_of_atoms": 0.158, "formation_energy_eV_per_atom": -1.314, "structure_is_by_analogy": true}, {"formula": "Ga", "share_of_atoms": 0.14}], "energy_above_that_mixture_meV_per_atom": 76}, "notes_on_the_results": {"notes": ["Through its 5 Cl, In1 shares edges with 4 In and 1 Ga, and corners with 3 In (In–Cl–In 154 to 155°) and 3 Ga. Through its 5 Cl, In2 shares edges with 5 In and 2 Ga, and corners with 3 In (In–Cl–In 153 to 155°) and 1 Ga. Through its 3 Cl, Ga shares edges with 3 In, and corners with 4 In.", "No moments survive from a start with parallel spins.", "The band gap is indirect, from a point near k = (−0.48, 0.26, 0.25) to a point near k = (−0.6, 0.23, 0.21). At their nearest, the two edges' k-points lie 0.15 Å⁻¹ apart. The least direct gap lies at a point near k = (−0.54, 0.24, 0.24). Here k is in the reciprocal axes of the conventional cell."], "on_the_method": {"known_error": "On compounds with a large volume per atom in our tests, it missed measured formation enthalpies by 0.06 eV per atom and volumes by 1.7% on average. Its competing phases and elements may have used any of our builds. Put on one zero, their energies agreed within 0.13 meV per atom in nine of ten, but about one magnetic run in fifty ended in another state."}}, "run_times": {"relaxation_and_ground_state": ["The learned potential PET-MAD, first guess at the structure, which DFT may not use (12 atoms): 17 s on 4 vCPUs (Intel Xeon).", "r²SCAN+rVV10 single point (12 atoms, 36 k-points, spin-polarised): 11 s on 16 vCPUs (Intel Xeon).", "r²SCAN+rVV10 relaxation, 2 runs (12 atoms): 5 s (120 k-points, 2 steps) and 15 s (36 k-points, 9 steps) on 16 vCPUs.", "r²SCAN+rVV10 single point with band energies, 4 runs (12 atoms, 36 k-points): from 4 s (bands at 45 k-points) to 17 s (bands at 145 k-points) on 16 vCPUs, summing to 42 s.", "Together these used 21 vCPU-minutes."]}}